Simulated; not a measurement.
{"step": "CH2CCHC* → CHCCHC* + H*", "face": "Ru(10-15)", "about": "Part of a network of reactions for the thermal atomic layer deposition of Ru on itself. The slab was cut from the crystal at rev-vdW-DF2's lattice (a = 2.711, c = 4.276 Å), and is 7.2 Å thick, with its lowest 50% of atoms held. It has narrow (0001) terraces, between steps of both close-packed sorts. In rev-vdW-DF2's tests of this slab with Cl, CO and an adatom, a finer k-mesh than the energies' moved an energy of adsorption by up to 0.01 eV (0.6%), a wider cell (where the site was the same) by 0.01 eV (0.6%), and more held layers by 0.13 eV (7.0%), where the percentages are of those energies' mean size.", "method": "Plane-wave PAW DFT in our DFT code. rev-vdW-DF2 made the structures and vibrations, from starts that learned potentials proposed, and r²SCAN+rVV10, optB88-vdW and RPBE are single points on those structures. optB88-vdW is close kin to rev-vdW-DF2, so their agreement shows little, and RPBE has no dispersion, so it binds large fragments too weakly. A star marks what is adsorbed. Each fragment is alone in its cell on a clean face, where a film that grows is crowded and rough. Energies are electronic, with no zero-point energy unless they say so. The slab is Ru80, with its lowest 40 atoms held, in a cell of 1.35 nm² by 22.5 Å, with a dipole correction. Its k-mesh is 2×2 shifted for structures and 3×3 for energies, which are extrapolated from a Gaussian smearing of 0.2 eV. Each energy had a search for lower electronic states. rev-vdW-DF2's also tested for a magnet, and the other methods have spin only where it found one. Wavenumbers are with the slab held still, so by the reduced mass the stretch of a bond to one of its atoms is too low, by up to about half where that atom is much the lighter. Reactants and products are each at their lowest found, and apart, from runs that aren't among those timed here. Atoms count as bonded within 1.22 times the sum of their covalent radii plus 0.1 Å, and hollows of different stacking aren't told apart.", "search": "The learned potential PET-MAD began 18 scans and 40 guesses with the bonds half made, and refined the lowest, which it also tried at 24 other places. Another learned potential climbed from 32 copies of the lowest tops. DFT tried 2 of the lowest paths, and a lower one may exist. Moves between sites and conformers are taken to be faster than the step. One calculator jumped between all these structures, which is the likely cause of any warning on its trajectory's energy.", "known_errors": ["Against 15 barriers of small molecules on Ru, Rh, Ir and NiAl, derived from measurements (three are those of functionals that match molecular beams, one of them RPBE), the mean absolute error was 0.41 eV (46% of the mean size) in rev-vdW-DF2, 0.50 (55%) in r²SCAN+rVV10, 0.35 (39%) in optB88-vdW and 0.16 (18%) in RPBE. On average rev-vdW-DF2 put the 7 from the gas 0.56 eV (77%) too low, the 5 splittings on the surface 0.29 eV (31%) too low and the 3 recombinations 0.28 eV (22%) too high. In rev-vdW-DF2, 29 differences between them of over 0.2 eV (0.87 on average) were 58% off, and 86% had the right sign. So rev-vdW-DF2 missed our pass mark (0.2 eV and 25%, with differences under 50% off and 85% right in sign). RPBE met it. Trends between faces are barely tested. No measured case had a halogen, a precursor or a large ligand, or was on Mo or a silicide.", "A random 162 steps were searched again on PET-MAD alone, about three times as hard and from another seed. In rev-vdW-DF2 its top was over 0.1 eV lower (about 14% of a typical barrier) in 24, and that much higher in 11. Only 10 of the lower ones were converged saddles that lead to the products, and those were at most 0.5 eV lower.", "As a test of the program alone, VASP made r²SCAN+rVV10 single points on the same structures for 1099 steps of smaller fragments without spin. Its barriers differed from our DFT code's by a mean 0.004 eV (0.6% of their mean size), and by at most 0.03."], "outcome": "The top is a saddle that was converged on DFT's forces, with a negative curvature along its mode. DFT relaxations from its two sides gave the structures before and after it. Those could stop at 0.05 eV/Å, so either may be a shelf and no true minimum.", "top_above_the_reactants_eV": {"rev-vdW-DF2": 0.84, "r²SCAN+rVV10": 0.85, "optB88-vdW": 0.93, "RPBE": 0.99, "range": "0.15 eV, 17% of their mean size (0.09 eV without RPBE)"}, "reaction_energy_eV": {"rev-vdW-DF2": 0.0, "r²SCAN+rVV10": -0.05, "optB88-vdW": 0.08, "RPBE": 0.15, "range": "0.20 eV, of values near zero (0.13 eV without RPBE)", "signs": "differ"}, "rates": {"about": "By transition-state theory, at kT/h over the highest in free energy of the top and the two sides, with no tunnelling, diffusion or count of equivalent paths. Where two fragments meet, a constant is per site, and is to be multiplied by both coverages. The adsorbate's atoms vibrate harmonically on a rigid slab, with imaginary modes and those under 50 cm⁻¹ raised to that, which understates the entropy of what is loosely bound.", "°C": [200, 300, 400], "forward": {"rev-vdW-DF2_zero_point_change_to_the_top_eV": -0.18, "rev-vdW-DF2_prefactor_over_the_top_at_300_°C_per_s": "8.9e+12", "log10_rate_constant_per_s": {"rev-vdW-DF2": [5.8, 7.1, 8.1], "r²SCAN+rVV10": [5.7, 7.0, 7.9], "optB88-vdW": [4.8, 6.3, 7.4], "RPBE": [4.3, 5.8, 7.0], "range": [1.5, 1.3, 1.1], "range_without_RPBE": [1.0, 0.8, 0.7]}}, "backward": {"rev-vdW-DF2_zero_point_change_to_the_top_eV": -0.01, "rev-vdW-DF2_prefactor_over_the_top_at_300_°C_per_s": "8.3e+12", "log10_rate_constant_per_s": {"rev-vdW-DF2": [4.0, 5.6, 6.7], "r²SCAN+rVV10": [3.3, 5.0, 6.2], "optB88-vdW": [3.9, 5.5, 6.7], "RPBE": [4.1, 5.6, 6.7], "range": [0.8, 0.6, 0.5], "range_without_RPBE": [0.7, 0.6, 0.5]}}}, "in_rev-vdW-DF2": {"apart": {"CH2CCHC*": "C to 3 Ru; C to 1 Ru (×2); C to 2 Ru", "CHCCHC*": "C to 3 Ru; C to 1 Ru; C to 2 Ru (×2)", "H*": "H to 2 Ru"}, "along_the_path": {"before": {"eV_against_the_top_on_the_structures_mesh": -0.2, "parting_C5–H7_Å": 1.18, "bonded": "C to 3 Ru; C to 1 Ru; C to 2 Ru (×2); H to 1 Ru"}, "top": {"eV_against_the_top_on_the_structures_mesh": 0.0, "parting_C5–H7_Å": 1.56, "bonded": "C to 3 Ru; C to 1 Ru; C to 2 Ru (×2); H to 1 Ru"}, "after": {"eV_against_the_top_on_the_structures_mesh": -0.8, "parting_C5–H7_Å": 2.86, "bonded": "C to 3 Ru; C to 1 Ru; C to 2 Ru (×2); H to 2 Ru"}}, "at_the_top": {"bonds_to_the_slab_Å": {"C1–Ru(s)": [1.99, 2.01, 2.12], "C2–Ru(s)": [2.24], "C4–Ru(s)": [2.08, 2.38], "C5–Ru(s)": [2.12, 2.17], "H7–Ru(s)": [1.67]}, "own_bonds_Å": {"C1–C2": 1.43, "C2–H3": 1.1, "C2–C4": 1.44, "C4–C5": 1.46, "C5–H6": 1.11}, "bader_charge_e": -1.08, "bader_charges_e": {"C1": -0.49, "C2": -0.08, "H3": 0.05, "C4": -0.25, "C5": -0.3, "H6": 0.04, "H7": -0.05}, "work_function_eV": {"clean": 4.87, "with_it": 4.68}, "d_band_centre_of_the_bonded_atoms_when_clean_eV": -1.44, "largest_move_of_a_slab_atom_Å": 0.13, "wavenumbers_cm-1": "856i 220 256 276 353 387 416 486 509 561 622 819 888 1005 1092 1131 1203 1279 1761 2916 2990", "structure_Å": "C1 0.00 0.00 0.72; C2 0.99 0.88 1.27; H3 0.84 1.40 2.22; C4 2.17 1.14 0.49; C5 3.36 1.79 1.03; H6 3.46 1.74 2.13; H7 3.18 3.34 1.02; Ru(s) 0.48 -1.32 -0.72; Ru(s) 0.16 1.56 -0.70; Ru(s) -1.86 -0.12 0.02; Ru(s) 2.48 0.35 -1.41; Ru(s) 4.44 3.31 -0.08; Ru(s) 4.76 0.66 -0.10"}}, "run_times": ["a search for a fragment's poses with the learned potential PET-MAD (87 atoms): 524 s on 16 vCPUs (AMD EPYC).", "a search for a step's saddles with the learned potential PET-MAD (87 atoms): 581 s on 16 vCPUs (Intel Xeon).", "rev-vdW-DF2 search for a saddle and its ends in our DFT code, with the learned potential PET-MAD choosing the steps (87 atoms): 651 s on 16 vCPUs (AMD EPYC).", "rev-vdW-DF2 relaxation of a slab in our DFT code (80 atoms): 45 s on 16 vCPUs (AMD EPYC).", "rev-vdW-DF2 single point on a slab in our DFT code, with a search for lower electronic states, 3 runs (80 to 87 atoms): 29 to 950 s each on 16 vCPUs (AMD EPYC, Intel Xeon).", "r²SCAN+rVV10 single point on a slab in our DFT code, with a search for lower electronic states, 2 runs (80 to 87 atoms): 156 to 297 s each on 16 vCPUs (AMD EPYC, Intel Xeon).", "optB88-vdW single point on a slab in our DFT code, with a search for lower electronic states, 2 runs (80 to 87 atoms): 54 to 99 s each on 16 vCPUs (AMD EPYC, Intel Xeon).", "RPBE single point on a slab in our DFT code, with a search for lower electronic states, 2 runs (80 to 87 atoms): 37 to 57 s each on 16 vCPUs (AMD EPYC).", "searches for saddles and their ends with a learned potential, and not DFT (87 atoms): 18 s on one shared H100.", "rev-vdW-DF2 force constants of an adsorbate by finite differences in our DFT code, 2 runs (87 atoms): 413 to 485 s each on 16 vCPUs (AMD EPYC)."]}